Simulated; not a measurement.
{"formula": "Sc2MnIr3Si4", "space_group": "P-4m2", "property": "magnetocrystalline anisotropy and orbital moments", "method": {"name": "r²SCAN with spin–orbit coupling, in the projected form, by second variation, summed by tetrahedra", "program": "dft", "known_error": "On 20 ferromagnetic metals in our tests, given their measured structures and orders, it had the measured easy direction for 16 and the anisotropy constant within a factor of two for 10, but another order can reverse its sign. r²SCAN has no unique form for spins that can tilt. On 60 random magnets with small cells, in the DFT code but with smearing, older PAW data and coarser k-meshes, the spin–orbit part in its multicollinear form, which we trust less, differed from the projected form's by a median of 21%, and had the other sign for 6. In the projected form, second variation came within 10% of self-consistent runs for 56 of the 58 of those that had both."}, "notes": ["In the calculated order, spins are opposed in half of the Mn–Mn pairs at 3.89 Å and in all at 5.50 Å. The real crystal's pattern can be another.", "With so heavy an element, second variation can be a third off a self-consistent result.", "The anisotropy is for 0 K, and includes the dipolar energy. We haven't tested the orbital moments against measurements.", "An element's sites are numbered as they come in the structure.", "The remaining notes are on the crystal's structure and ground state.", "r²SCAN can give a metal moments that are too large, or that the real one lacks, and can choose the wrong order."], "caution": "The crystal's structure or ground state is in some doubt; see the notes after the results.", "structure": {"cell": {"a": 3.886, "c": 10.399}, "sites": [["Sc", "2g", 0, 0.5, 0.2425], ["Mn", "1a", 0, 0, 0], ["Ir", "1b", 0.5, 0.5, 0], ["Ir", "2g", 0, 0.5, 0.6335], ["Si", "1c", 0.5, 0.5, 0.5], ["Si", "1d", 0, 0, 0.5], ["Si", "2g", 0, 0.5, 0.8593]], "relaxed_in": "r²SCAN", "starting_structure": "a calculated one from the Alexandria database"}, "values": {"anisotropy_constant_MJ_per_m3": 0.88, "anisotropy_energy_meV_per_magnetic_atom": 0.86, "easy_axis": "a", "hard_axis": "c", "direction_is_clear_of_the_k_point_error": true, "orbital_moments_μB": {"spins along a": {"Sc": 0.001, "Mn": 0.06, "Ir2": 0.011}, "spins along b": {"Sc": 0.012, "Mn": 0.066, "Ir2": 0.004}}}, "ground_state": {"method": "r²SCAN", "program": "dft", "energy_above_hull_meV_per_atom": 65, "magnetic_order": "antiferromagnetic", "kind_of_order_is_decided_in_this_method": false}, "notes_on_the_results": {"notes": ["Spin–orbit coupling is added to the collinear state by second variation. In r²SCAN the spin moments within atomic spheres are Sc ±0.04 and 0.00; Mn ±3.18; Ir2 ±0.04 and 0.00; Si3 ±0.03 and 0.00 μB.", "The easiest direction is a. Spins along b cost 0.86 meV per magnetic atom more, and along c, the hardest, 3.40. The barrier between the first two is K = 0.88 MJ/m³, to within about 0.13 from the k-points and how they are summed. The order has less symmetry than the crystal, and this is for the domain whose spins are reversed by the shortest step along b and kept by that along a.", "In meV per magnetic atom, the energy along b less that along a is made of +1.07 from spin–orbit coupling in second variation with smearing, −0.26 from removing the smearing and +0.05 from the dipolar fields between the atoms (without a sample's shape). Half the change in each element's spin–orbit energy is Sc +0.00, Mn −0.20, Ir +0.94, Si +0.01. That splits what two elements cause together equally between them, and would add up to the first part if second order were exact.", "Orbital moments are means over a site's atoms, projected on orthogonalised (Löwdin) atomic orbitals, in second variation, and positive where parallel to the atom's spin.", "The dipolar part is summed over the spin density of the run without spin–orbit coupling. It leaves out each atom's field on itself, taking an atom to be all the points that lie nearest to it.", "In its projected form, r²SCAN sees the spin density only along the direction that is being tested, so a tilt of the spins away from that direction has no exchange field.", "The finest k-mesh has 4,860 points. The directions' energies are summed on it by tetrahedra, which have no smearing but converge more slowly with the k-mesh. The density, the spin and orbital moments and the elements' shares have a Gaussian smearing of 0.1 eV. The PAW data and the cutoff, of 627 eV, are the defaults of the DFT code.", "The remaining notes are on the crystal's structure and ground state.", "The magnetic order is undecided, since the lowest states are too close to rank with confidence.", "In its magnetic order, a distortion strains the crystal by up to 0.3%, which is averaged out in the structure that is given."]}, "run_times": {"this_property": ["r²SCAN single point (20 atoms, 180 k-points, spin-polarised): 85 s on 8 vCPUs (Intel Xeon).", "NumPy and SciPy, dipolar sum over the spin density: 15 s on 8 vCPUs (Intel Xeon).", "r²SCAN single point with force-theorem magnetic anisotropy, continued from the converged state, 2 runs (20 atoms, 180 k-points, spin-polarised): 14 min (1,440-point k-mesh for the non-self-consistent bands) and 26 min (4,860-point k-mesh for the non-self-consistent bands) on 8 vCPUs (Intel Xeon).", "Together these used 5.5 vCPU-hours."]}}